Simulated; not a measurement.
{"formula": "Sr3AlSb3", "space_group": "Pnma", "property": "spin–orbit splittings at the band edges", "method": {"name": "r²SCAN with spin–orbit coupling", "program": "dft", "known_error": "In our tests on 11 semiconductors with no atom heavier than tellurium, r²SCAN's split-off energies were typically 5% under the measured ones (in Carrier and Wei, arXiv:cond-mat/0403409), while its gaps are usually too narrow, and its spin splittings have had only one test against measurement (Sakano et al., arXiv:1205.3005)."}, "notes": ["The bands, and so the gap, were made self-consistent with spin–orbit coupling, with no atom moved.", "The crystal has an inversion, which with time reversal keeps every level twofold, so no band's spins are split.", "The remaining notes are on the crystal's structure and ground state.", "Without spin–orbit coupling, a narrow gap in r²SCAN+rVV10 of a compound of Sb, Te, Hg or Tl can be too wide as well as too narrow.", "With spin–orbit coupling a gap in r²SCAN+rVV10 is usually too narrow, so it needn't be nearer the real one than the gap without."], "caution": "Some of these results are doubtful; see the notes after them.", "structure": {"cell": {"a": 13.489, "b": 4.672, "c": 14.79}, "sites": [["Sr", "4c", 0.065, 0.25, 0.1085], ["Sr", "4c", 0.2727, 0.25, 0.2807], ["Sr", "4c", 0.355, 0.25, 0.9918], ["Al", "4c", 0.0675, 0.25, 0.7039], ["Sb", "4c", 0.0345, 0.25, 0.3451], ["Sb", "4c", 0.1082, 0.25, 0.8856], ["Sb", "4c", 0.2467, 0.25, 0.619]], "relaxed_in": "r²SCAN+rVV10", "starting_structure": "a guess, made by putting other elements into another crystal's structure, and relaxing or resizing it with learned potentials"}, "values": {"r²SCAN_gap_without_the_coupling_eV": 0.56, "r²SCAN_gap_with_the_coupling_eV": 0.42, "valence_top_at": "Γ", "conduction_bottom_at": "Γ", "valence_spin_splitting_meV": 0, "valence_spin_splitting_coefficient_α_eV_Å": 0, "conduction_spin_splitting_meV": 0, "conduction_spin_splitting_coefficient_α_eV_Å": 0}, "measured": ["Measured on Sr3AlSb3 (Cmce): band gap 0.7 eV."], "ground_state": {"method": "r²SCAN+rVV10", "program": "dft", "energy_above_hull_meV_per_atom": 12, "magnetic_order": "none"}, "notes_on_the_results": {"notes": ["Without the coupling, the valence edge at Γ has three levels within 358 meV. With it, the second pair of levels there lies 200 meV lower than the first, and the third 546 meV lower. The closest fit to one threefold level has a split-off energy of 350 meV. That doesn't count as a value, since levels so far apart may be unrelated, and fit by chance.", "Without the coupling, the conduction edge isn't a threefold level that lies clear of the other bands, so it gets no split-off energy.", "The remaining notes are on the crystal's structure and ground state.", "The crystal lies 12 meV per atom above another structure of this formula, one from the Materials Project in space group Cmce.", "The ground state's band edges weren't searched for again with spin–orbit coupling, so its gap with that may be too wide."]}, "run_times": {"this_property": ["r²SCAN single point (28 atoms, 12 k-points): 24 s on 4 vCPUs (AMD EPYC).", "r²SCAN single point (28 atoms, 60 k-points): 22 s on 16 vCPUs (Intel Xeon).", "r²SCAN single point with band energies, 2 runs (28 atoms, 32 k-points): 18 s (bands at 4 k-points) and 58 s (bands at 62 k-points) on 16 vCPUs (Intel Xeon).", "r²SCAN+SOC single point with band energies (28 atoms, 20 k-points, with a search for the band edges over many further k-points): 86 s on 16 vCPUs (Intel Xeon).", "Together these used 51 vCPU-minutes."]}}